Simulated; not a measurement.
{"title": "On CoCl₂(10-14) with one added CoCl₂ unit, one Co atom takes 2 PEt₃", "sort": "ligand addition", "process": "A model of a step in thermal atomic layer etching. Materials and reagents are varied systematically, so this pair needn't be a known or workable etch.", "surface": "CoCl₂(10-14) with one added CoCl₂ unit. The reacting atom is the added Co. As prepared it has 4 Cl as neighbours, of which 1 Cl is terminal. But the starting surface here is a rebuilt form that a search found, 0.15 eV below the prepared one in r²SCAN+rVV10, in which the Co atom has moved 2.9 Å and has 4 Cl as neighbours.", "notation": "Each energy is that of its equation's right side less the left, so it's negative where energy is released. What isn't in square brackets is a gas. PEt₃ is triethylphosphine.", "series": [{"series": "On chlorides, heavier halides and chlorinated surfaces, a metal atom takes 2 PEt₃", "what_changes": "the surface", "here": "CoCl₂(10-14) with one added CoCl₂ unit"}, {"series": "On CoCl₂(10-14) with one added CoCl₂ unit, one Co atom takes 2 of a neutral base", "what_changes": "the ligand", "here": "PEt₃"}, {"series": "On CoCl₂(10-14) with one added CoCl₂ unit, one Co atom takes one PEt₃ after another", "what_changes": "their number", "here": 2}], "method": {"slab": "The slab was cut from the crystal, at r²SCAN+rVV10's lattice, as a stoichiometric and nonpolar one whose ending the learned potential PET-MAD chose. Both its sides were relaxed in r²SCAN+rVV10 before its lowest atoms were held. One formula unit was then put on top, in the lowest place that the potential found, as a model of a rough surface. Its ions start in high spin, all parallel. The searches for lower electronic states keep that order, and no Hubbard U is used. For this record DFT relaxed all but the 18 held atoms of the slab's 75 (Co₂₅Cl₅₀), in a periodic cell of 12.70 by 12.70 Å at 67° (1.49 nm²) that is 30 Å high.", "dft": "Plane-wave PAW DFT in our DFT code, with a cutoff of 570 eV (around which the plane waves fade out), the Γ point alone, Gaussian smearing of 0.02 eV and a dipole correction. Each gas is one molecule in a box, at the same cutoff. Structures were converged on r²SCAN+rVV10's own forces, to 0.03 eV/Å unless a doubt says otherwise, by our optimiser, in which a learned potential only chooses the next point. Each energy is then a single point with a search for lower electronic states, magnetic ones included. The values in HSE06-D3(BJ), rev-vdW-DF2, RPBE and ωB97M-V are such single points on r²SCAN+rVV10's structures, and not those methods' own minima or saddles. RPBE has no dispersion term, so can put a state that dispersion binds, as it does a large adsorbed molecule, far too high.", "search": "Each changed surface was searched with the potential PET-MAD-S 1.6, learned from r²SCAN without spin, with D3(BJ) added, in 288 to 720 relaxations from random starts, short hot dynamics, ligands placed anew and hops of anions. That potential was shown Mg in place of Co, and Zn for the reacting atom, and in a second search Co itself there, for low spin. The lowest forms were then annealed and ranked again by a second learned potential, for further starts. Only forms in which every ligand is whole and bonded to the reacting atom, and no other metal atom has moved by over 1.6 Å, were counted. Those counts include a deeper search, from new starts and with more moves of anions, for the surface with 2 PEt₃ on its Co atom and the surface without its Co atom and 2 Cl. The vacancy was also searched without the limit on moves, which gained 0.1 eV at most. More starts were then made from these states' forms and their relatives' (with other ligands, or more or fewer, on this slab or a like one), and most were first relaxed and ranked with a second learned potential. Such a start led DFT to the given form of [the starting surface] and [the surface with 1 PEt₃ on its Co atom]. This record's counts and times leave out that ranking, and the starts that weren't kept. Molecules' shapes and spins were searched with the learned potential OrbMol-v2. DFT relaxed the lowest one or few of each, and its own lowest is given. A lower form may exist.", "crystal": "The bulk crystal is CoCl₂ in the space group R-3m, relaxed in r²SCAN+rVV10, with a 7×7×7 mesh of k-points. It starts as a ferromagnet, and its largest moment in μB ends at 2.7 in HSE06-D3(BJ), 2.5 in RPBE, 2.5 in rev-vdW-DF2, 2.6 in r²SCAN+rVV10 and 2.7 in ωB97M-V."}, "known_errors": ["This sort of step hasn't been checked against measurements on surfaces.", "A search with twice the effort and another seed led DFT to a form of one of the changed surfaces over 0.1 eV lower in 11 of 46 repeated cases (by up to 1.33 eV). Those repeats were made without any deeper search. On halides, slabs with 1.5 to 2.1 times the atoms changed 12 cases' energies by 0.076 eV on average (2.1% of their mean size), and by at most 0.22. VASP, on the same structures and where it found the same total moments, changed 26 cases' energies by 0.035 eV on average (1.3% of their mean size), and by at most 0.18. A finer k-mesh changed 24 cases' energies by 0.007 eV on average (0.2% of their mean size), and by at most 0.08.", "With two or more ligands on the atom, one search alone can miss a far lower form. ", "Molecules and crystals passed our check of the changes between like cases, against measured or tabulated enthalpies, which include the vibrations that these energies lack. r²SCAN+rVV10's mean errors, with their shares of the enthalpies' mean size, were 0.17 eV (5%) for 19 sublimations of halides, 0.10 eV (9%) for 13 gaseous dimers and adducts, 0.31 eV (33%) for 9 gas reactions that each exchange two to four F for Cl (half of it from InF₃ alone) and 0.33 eV (35%) for 4 reactions that form gaseous acetylacetonates. In the first two groups its values mostly lie above the enthalpies. On r²SCAN+rVV10's structures the four shares were 4, 8, 50 and 52% in HSE06-D3(BJ); 11, 10, 39 and 46% in rev-vdW-DF2; 43, 42, 41 and 53% in RPBE; 4, 5, 35 and 24% in ωB97M-V.", "Energies are electronic ones, extrapolated to no smearing, with no zero-point, thermal or entropy terms and no spin–orbit coupling. They hold for this slab and coverage, and the slab's size wasn't varied for this case.", "These are differences between minima. No barrier was calculated, nor any decomposition of the ligands, and each gas is the one written molecule, though some would condense or form larger ones."], "values": [{"quantity": "energy to take up the last ligand", "definition": "[the surface with 1 PEt₃ on its Co atom] + PEt₃ → [the surface with 2 PEt₃ on its Co atom]", "eV": {"r²SCAN+rVV10": -1.19, "HSE06-D3(BJ)": -1.19, "rev-vdW-DF2": -1.11, "ωB97M-V": -1.19}}, {"quantity": "energy for the atom to leave with its ligands", "definition": "[the surface with 2 PEt₃ on its Co atom] → [the surface without its Co atom and 2 Cl] + CoCl₂(PEt₃)₂", "eV": {"r²SCAN+rVV10": 1.92, "HSE06-D3(BJ)": 2.03, "rev-vdW-DF2": 1.67, "RPBE": -0.2, "ωB97M-V": 2.16}, "agreement": "The 4 methods with dispersion agree on the sign, and span 0.49 eV, or 26% of r²SCAN+rVV10's value. RPBE, without dispersion, has the opposite sign to r²SCAN+rVV10."}, {"quantity": "energy for the atom to leave as its plain halide", "definition": "[the starting surface] → [the surface without its Co atom and 2 Cl] + CoCl₂", "eV": {"r²SCAN+rVV10": 1.56, "HSE06-D3(BJ)": 1.38, "rev-vdW-DF2": 1.44, "RPBE": 0.37, "ωB97M-V": 1.33}, "agreement": "The 4 methods with dispersion agree on the sign, and span 0.23 eV, or 15% of r²SCAN+rVV10's value. RPBE, without dispersion, has the same sign as r²SCAN+rVV10."}, {"quantity": "energy of the whole removal from this site", "definition": "[the starting surface] + 2 PEt₃ → [the surface without its Co atom and 2 Cl] + CoCl₂(PEt₃)₂", "eV": {"r²SCAN+rVV10": -1.68, "HSE06-D3(BJ)": -1.67, "rev-vdW-DF2": -1.59, "RPBE": -1.66, "ωB97M-V": -1.5}, "agreement": "The 4 methods with dispersion agree on the sign, and span 0.18 eV, or 11% of r²SCAN+rVV10's value. RPBE, without dispersion, has the same sign as r²SCAN+rVV10."}, {"quantity": "energy of the whole removal from the bulk crystal", "definition": "[one Co atom's share of the bulk crystal] + 2 PEt₃ → CoCl₂(PEt₃)₂", "eV": {"r²SCAN+rVV10": -0.93, "HSE06-D3(BJ)": -0.7, "rev-vdW-DF2": -1.15, "RPBE": -1.26, "ωB97M-V": -0.46}, "agreement": "The 4 methods with dispersion agree on the sign, and span 0.69 eV, or 74% of r²SCAN+rVV10's value. RPBE, without dispersion, has the same sign as r²SCAN+rVV10."}], "notes": ["For the surface with 2 PEt₃ on its Co atom, a form whose total moment is 2 μB smaller lies only 0.09 eV higher in r²SCAN+rVV10. The other methods didn't calculate it.", "With 2 PEt₃, the Co atom has moved 3.9 Å from its place in the rebuilt surface, and is already partly removed.", "For CoCl₂(PEt₃)₂, a form whose total moment is 2 μB smaller lies only 0.11 eV higher in r²SCAN+rVV10. The other methods didn't calculate it.", "In rev-vdW-DF2 a slab has next to no gap where r²SCAN+rVV10 gives it one, so those values are less sure.", "HSE06-D3(BJ)'s values are less sure, since the program warned of the starting surface, the surface with 1 PEt₃ on its Co atom, the surface with 2 PEt₃ on its Co atom and the surface without its Co atom and 2 Cl (dispersion reference change).", "D3's coefficients for Co switch near these structures, by a step of about 0.05 eV for each such atom, so HSE06-D3(BJ)'s values, and any that build on them, are less sure."], "states": {"about": "All of these are r²SCAN+rVV10's, unless a key names another method. An atom's number is its place in the cell, and a bonded neighbour is any atom within about 1.3 times the sum of the covalent radii. Atoms' moments are Hirshfeld's. A slab's gap and edges are those of the whole thin slab at its k-points, surface states and underside included, so they aren't the material's own. Where a molecule has no bound empty level, its LUMO is a state of its box. The dipole is the whole cell's, and is positive where its positive end is on top. Numbers differ from state to state. Positions are those of the reacting atom, its ligands and their bonded neighbours, or of the atoms around a vacancy, with the vacuum along +z.", "each": [{"state": "the starting surface", "formula": "Co₂₅Cl₅₀", "other_starts_relaxed_by_dft_lie_higher_by_eV": [0.15], "bonded_neighbours_Å": {"Co73": "Cl74 2.19, Cl75 2.19, Cl63 2.30, Cl45 2.39"}, "bonds_that_tie_it_to_the_surface_Å": {"Co73": [2.19, 2.19, 2.3, 2.39]}, "bader_charges_e": {"Co73": 1.1}, "moments_muB": {"cell": 75.0, "Co73": 2.51, "sizes on the other Co": "2.62 to 2.64"}, "gap_eV": {"r²SCAN+rVV10": 1.24, "HSE06-D3(BJ)": 3.71}, "band_edges_from_the_vacuum_eV": {"r²SCAN+rVV10": {"highest_filled": -6.59, "lowest_empty": -5.35}, "HSE06-D3(BJ)": {"highest_filled": -7.79, "lowest_empty": -4.08}}, "dipole_e_Å": -0.15, "positions_Å": "Cl45 9.24 -4.32 13.93; Cl63 7.39 -1.58 14.16; Co73 8.33 -3.00 15.70; Cl74 10.11 -1.91 16.36; Cl75 6.64 -4.23 16.36"}, {"state": "the surface with 1 PEt₃ on its Co atom", "formula": "Co₂₅PC₆H₁₅Cl₅₀", "other_starts_relaxed_by_dft_lie_higher_by_eV": [0.13, 0.56, 0.63, 0.65, 0.9, 0.95, 1.02], "bonded_neighbours_Å": {"Co73": "Cl74 2.23, Cl75 2.23, Cl63 2.32, P76 2.28"}, "bonds_that_tie_it_to_the_surface_Å": {"Co73": [2.23, 2.23, 2.32]}, "ligands'_bonds_to_metal_atoms_Å": ["PEt₃: P76–Co73 2.28"], "rise_from_its_starting_place_Å": 0.53, "bader_charges_e": {"Co73": 1.01, "P76": 1.66, "sum over the ligands": 0.3}, "moments_muB": {"cell": 75.0, "Co73": 2.52, "sizes on the other Co": "2.61 to 2.64"}, "gap_eV": {"r²SCAN+rVV10": 1.51, "HSE06-D3(BJ)": 3.83}, "dipole_e_Å": 0.82}, {"state": "the surface with 2 PEt₃ on its Co atom", "formula": "Co₂₅P₂C₁₂H₃₀Cl₅₀", "other_starts_relaxed_by_dft_lie_higher_by_eV": [0.0, 0.09, 0.09, 0.25, 0.31, 0.6, 0.65, 0.72], "bonded_neighbours_Å": {"Co73": "Cl74 2.24, Cl75 2.24, P98 2.32, P76 2.33"}, "bonds_that_tie_it_to_the_surface_Å": {"Co73": [2.24, 2.24]}, "ligands'_bonds_to_metal_atoms_Å": ["PEt₃: P76–Co73 2.33", "PEt₃: P98–Co73 2.32"], "rise_from_its_starting_place_Å": 1.37, "bader_charges_e": {"Co73": 0.93, "P76": 1.63, "P98": 1.65, "sum over the ligands": 0.48}, "moments_muB": {"cell": 75.0, "Co73": 2.48, "sizes on the other Co": "2.62 to 2.64"}, "gap_eV": {"r²SCAN+rVV10": 1.48, "HSE06-D3(BJ)": 3.62}, "band_edges_from_the_vacuum_eV": {"r²SCAN+rVV10": {"highest_filled": -4.51, "lowest_empty": -3.03}, "HSE06-D3(BJ)": {"highest_filled": -5.39, "lowest_empty": -1.77}}, "dipole_e_Å": 1.73, "positions_Å": "Co73 10.85 -0.41 17.08; Cl74 12.92 -0.03 16.30; Cl75 9.69 -2.17 16.30; P76 9.55 1.52 17.20; C77 7.90 1.37 16.43; C78 6.97 0.39 17.12; C79 9.19 2.03 18.93; C80 8.37 3.30 19.09; C81 10.32 3.00 16.45; C82 11.60 3.46 17.14; H83 8.08 1.07 15.39; H84 7.46 2.38 16.38; H85 6.05 0.29 16.55; H86 7.43 -0.60 17.19; H87 6.71 0.72 18.13; H88 8.68 1.18 19.40; H89 10.15 2.12 19.45; H90 8.89 4.16 18.66; H91 8.19 3.52 20.14; H92 7.40 3.22 18.60; H93 10.52 2.74 15.40; H94 9.57 3.79 16.43; H95 11.42 3.76 18.17; H96 12.36 2.67 17.12; H97 12.02 4.31 16.60; P98 11.52 -1.41 19.07; C99 13.02 -0.68 19.83; C100 12.84 0.78 20.20; C101 10.26 -1.47 20.41; C102 10.65 -2.20 21.69; C103 11.97 -3.17 18.80; C104 12.95 -3.40 17.65; H105 13.80 -0.79 19.08; H106 13.31 -1.29 20.69; H107 13.76 1.19 20.62; H108 12.58 1.38 19.32; H109 12.05 0.92 20.95; H110 9.99 -0.43 20.62; H111 9.38 -1.92 19.95; H112 10.88 -3.25 21.50; H113 9.83 -2.17 22.41; H114 11.52 -1.75 22.16; H115 12.37 -3.56 19.74; H116 11.03 -3.69 18.60; H117 12.52 -3.07 16.70; H118 13.89 -2.86 17.79; H119 13.18 -4.46 17.56"}, {"state": "PEt₃", "formula": "PC₆H₁₅", "other_starts_relaxed_by_dft_lie_higher_by_eV": [0.1], "bader_charges_e": {"P1": 1.51}}, {"state": "the surface without its Co atom and 2 Cl", "formula": "Co₂₄Cl₄₈", "other_starts_relaxed_by_dft_lie_higher_by_eV": [1.27], "bonded_neighbours_Å": {"Cl62": "Co15 2.32, Co17 2.32", "Cl45": "Co7 2.42, Co17 2.49, Co15 2.49", "Co17": "Cl62 2.32, Cl63 2.32, Cl47 2.35, Cl49 2.49, Cl45 2.49", "Co15": "Cl62 2.32, Cl72 2.32, Cl44 2.35, Cl60 2.49, Cl45 2.49", "Cl72": "Co10 2.32, Co15 2.32", "Co10": "Cl61 2.32, Cl72 2.32, Cl58 2.35, Cl60 2.49, Cl59 2.49"}, "moments_muB": {"cell": 72.0, "sizes on the other Co": "2.62 to 2.64"}, "gap_eV": {"r²SCAN+rVV10": 1.56, "HSE06-D3(BJ)": 3.9}, "dipole_e_Å": 0.01, "positions_Å": "Co10 17.50 11.90 13.64; Co15 14.56 9.95 13.64; Co17 11.62 8.00 13.64; Cl45 14.06 7.51 13.74; Cl62 12.31 10.15 14.15; Cl72 15.25 12.10 14.15"}, {"state": "CoCl₂(PEt₃)₂", "formula": "CoP₂C₁₂H₃₀Cl₂", "other_starts_relaxed_by_dft_lie_higher_by_eV": [0.08, 0.11, 0.2], "bonded_neighbours_Å": {"Co1": "Cl2 2.20, Cl3 2.20, P26 2.29, P4 2.29"}, "bader_charges_e": {"Co1": 0.9, "Cl2": -0.67, "Cl3": -0.67, "P4": 1.66, "P26": 1.66}, "moments_muB": {"molecule": 3.0, "Co1": 2.42, "Cl2": 0.17, "Cl3": 0.17}, "homo_lumo_gap_eV": {"r²SCAN+rVV10": 1.75, "HSE06-D3(BJ)": 3.87}, "positions_Å": "Co1 10.51 9.68 8.26; Cl2 10.62 11.67 7.34; Cl3 10.46 7.81 7.09; P4 12.46 9.51 9.47; C5 12.46 8.38 10.92; C6 13.75 8.31 11.73; C7 13.80 8.86 8.40; C8 13.93 9.63 7.09; C9 13.11 11.10 10.08; C10 12.18 11.76 11.10; H11 11.62 8.69 11.55; H12 12.19 7.40 10.52; H13 14.00 9.28 12.16; H14 13.64 7.61 12.56; H15 14.59 7.98 11.12; H16 14.74 8.86 8.96; H17 13.53 7.81 8.20; H18 14.73 9.19 6.48; H19 14.18 10.68 7.26; H20 13.01 9.59 6.52; H21 14.11 10.95 10.49; H22 13.20 11.74 9.20; H23 12.05 11.14 11.99; H24 12.59 12.72 11.43; H25 11.20 11.94 10.66; P26 8.50 9.70 9.36; C27 8.41 10.62 10.95; C28 7.07 10.60 11.68; C29 7.22 10.49 8.32; C30 7.16 9.89 6.91; C31 7.82 8.04 9.73; C32 8.70 7.25 10.69; H33 9.20 10.24 11.59; H34 8.70 11.65 10.70; H35 6.79 9.59 11.97; H36 7.13 11.19 12.60; H37 6.27 11.01 11.07; H38 6.25 10.41 8.81; H39 7.49 11.54 8.26; H40 6.40 10.40 6.32; H41 6.91 8.83 6.93; H42 8.12 10.00 6.40; H43 6.80 8.14 10.11; H44 7.77 7.52 8.77; H45 8.79 7.74 11.66; H46 8.28 6.26 10.87; H47 9.70 7.12 10.28"}, {"state": "CoCl₂", "formula": "CoCl₂", "bonded_neighbours_Å": {"Co1": "Cl2 2.06, Cl3 2.06"}, "bader_charges_e": {"Co1": 1.06, "Cl3": -0.53}, "moments_muB": {"molecule": 3.0, "Co1": 2.58, "Cl2": 0.21, "Cl3": 0.21}}]}, "run_times": ["r²SCAN+rVV10 relaxation in our DFT code, with the learned potential PET-MAD choosing the steps, 24 runs (72 to 119 atoms): 349 to 2,242 s each on 16 vCPUs (AMD EPYC, AMD EPYC 9755, Intel Xeon).", "r²SCAN+rVV10 single point in our DFT code, with a search for lower electronic states, 24 runs (72 to 119 atoms): 265 to 1,312 s each on 16 vCPUs (AMD EPYC, AMD EPYC 9755, Intel Xeon, Intel Xeon 6975P-C).", "search for low forms with the learned potential PET-MAD and D3(BJ), 9 runs (72 to 119 atoms): 703 to 3,552 s each on 16 vCPUs (AMD EPYC, Intel Xeon).", "search for low forms with the learned potential PET-MAD and D3(BJ) (75 atoms): 936 s on 32 vCPUs (AMD EPYC).", "rev-vdW-DF2 single point in our DFT code, with a search for lower electronic states, 5 runs (72 to 119 atoms): 110 to 640 s each on 16 vCPUs (AMD EPYC, AMD EPYC 9755, Intel Xeon 6975P-C).", "RPBE single point in our DFT code, with a search for lower electronic states, 5 runs (72 to 119 atoms): 76 to 450 s each on 16 vCPUs (AMD EPYC, AMD EPYC 9755).", "HSE06-D3(BJ) single point in our DFT code, with a search for lower electronic states, 5 runs (72 to 119 atoms): 45 to 56 s each on one H100.", "ωB97M-V single point in our DFT code, with a search for lower electronic states, 4 runs (72 to 119 atoms): 138 to 197 s each on one H100.", "anneals by molecular dynamics, and relaxations with a learned potential, and not DFT, 4 runs (72 to 119 atoms): 70 to 142 s each on one shared H100.", "search for a molecule's low forms with the learned potential OrbMol-v2, 3 runs (3 to 47 atoms): 11 to 522 s each on 8 vCPUs (AMD EPYC, Intel Xeon).", "r²SCAN+rVV10 relaxation of a molecule in our DFT code, with the learned potential OrbMol-v2 choosing the steps, 7 runs (3 to 47 atoms): 30 to 1,862 s each on 16 vCPUs (AMD EPYC, Intel Xeon).", "r²SCAN+rVV10 single point of a molecule in our DFT code, with a search for lower electronic states, 3 runs (3 to 22 atoms): 62 to 79 s each on 8 vCPUs (AMD EPYC).", "rev-vdW-DF2 single point of a molecule in our DFT code, with a search for lower electronic states, 2 runs (3 to 22 atoms): 40 s each on 8 vCPUs (AMD EPYC).", "RPBE single point of a molecule in our DFT code, with a search for lower electronic states, 2 runs (3 to 22 atoms): 18 to 25 s each on 8 vCPUs (AMD EPYC).", "HSE06-D3(BJ) single point of a molecule in our DFT code, with a search for lower electronic states, 2 runs (3 to 22 atoms): 15 to 17 s each on one H200.", "ωB97M-V single point of a molecule in our DFT code, with a search for lower electronic states, 2 runs (3 to 22 atoms): 21 to 27 s each on one H200.", "ωB97M-V single point in our DFT code, with a search for lower electronic states (72 atoms): 126 s on one H200.", "r²SCAN+rVV10 single point of a molecule in our DFT code, with a search for lower electronic states, 4 runs (47 atoms): 222 to 378 s each on 16 vCPUs (Intel Xeon).", "rev-vdW-DF2 single point of a molecule in our DFT code, with a search for lower electronic states (47 atoms): 289 s on 16 vCPUs (Intel Xeon).", "RPBE single point of a molecule in our DFT code, with a search for lower electronic states (47 atoms): 71 s on 16 vCPUs (AMD EPYC).", "HSE06-D3(BJ) single point of a molecule in our DFT code, with a search for lower electronic states (47 atoms): 22 s on one H100.", "ωB97M-V single point of a molecule in our DFT code, with a search for lower electronic states (47 atoms): 55 s on one H100.", "r²SCAN+rVV10 single point of the bulk crystal in our DFT code, with a search for lower electronic states (3 atoms): 8 s on 16 vCPUs (AMD EPYC).", "rev-vdW-DF2 single point of the bulk crystal in our DFT code, with a search for lower electronic states (3 atoms): 6 s on 16 vCPUs (AMD EPYC).", "RPBE single point of the bulk crystal in our DFT code, with a search for lower electronic states (3 atoms): 6 s on 16 vCPUs (AMD EPYC).", "HSE06-D3(BJ) single point of the bulk crystal in our DFT code, with a search for lower electronic states (3 atoms): 100 s on 16 vCPUs (AMD EPYC).", "ωB97M-V single point of the bulk crystal in our DFT code, with a search for lower electronic states (3 atoms): 30 s on one H200."]}